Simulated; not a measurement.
{"material": "amorphous Ta₇₂Hf₁₅Zr₁₃ oxide", "nominal_atomic_percent": {"Hf": 4.46, "O": 70.24, "Ta": 21.43, "Zr": 3.87}, "how_its_cells_were_made": "The learned potential PET-MAD-S 1.6 cooled 6 melts of about 102 atoms (starting temperature 4200 to 4400 K) at 92 to 97 K/ps, with its pressure corrected to DFT's, to 45% of their starting temperature, and then to 300 K in a few ps. VASP, in r²SCAN+rVV10 without spin, then relaxed each glass's atoms and volume at 0 K. Springs kept the hot anions from pairing. So fast a quench leaves more disorder than a real glass has, and the composition may really crystallise or unmix.", "cell": "Number 5 of 6. One cell's values scatter about the glass's.", "atoms_in_the_cell": {"Hf": 5, "O": 73, "Ta": 22, "Zr": 4}, "structure": {"method": "A learned potential's quench, last relaxed in r²SCAN+rVV10 by our DFT code.", "cubic_cell_side_angstrom": 11.025, "positions_angstrom": {"Hf": [[3.45, 6.08, 5.94], [1.39, 1.71, 6.77], [7.62, 8.89, 0.19], [5.43, 6.4, 10.6], [6.38, 3.72, 4.93]], "O": [[0.46, 8.39, 2.64], [6.55, 9.76, 4.34], [9.03, 4.42, 2.48], [5.31, 10.66, 6.55], [8.48, 6.37, 8.44], [7.41, 6.87, 10.67], [8.34, 2.3, 1.19], [4.61, 4.82, 4.95], [3.69, 0.97, 3.21], [0.21, 2.34, 9.6], [9.5, 8.08, 10.27], [7.95, 0.03, 6.8], [7.04, 5.25, 6.25], [7.86, 10.6, 1.23], [7.42, 2.51, 6.33], [2.04, 9.75, 10.23], [6.05, 0.66, 2.72], [0.89, 7.24, 10.63], [10.0, 0.92, 2.59], [3.82, 9.64, 4.26], [9.98, 6.3, 1.19], [2.24, 4.5, 10.13], [5.62, 8.53, 0.32], [4.96, 2.6, 7.76], [10.53, 5.12, 9.5], [8.38, 0.51, 4.48], [0.14, 3.43, 0.87], [5.4, 1.76, 5.21], [9.95, 9.49, 6.16], [9.93, 1.56, 7.49], [0.83, 8.13, 8.14], [3.95, 5.83, 1.1], [5.79, 7.28, 8.68], [4.31, 0.02, 0.58], [1.63, 5.52, 5.55], [5.19, 3.53, 2.68], [1.47, 5.73, 1.77], [8.21, 7.98, 1.92], [6.82, 5.18, 3.6], [9.0, 1.12, 10.16], [8.57, 7.63, 4.7], [6.16, 2.73, 0.4], [1.53, 8.28, 5.24], [1.61, 10.75, 6.92], [7.25, 8.44, 6.66], [0.38, 3.66, 6.93], [10.53, 6.05, 3.78], [10.67, 9.83, 0.51], [2.52, 2.16, 5.29], [10.41, 10.18, 8.74], [3.47, 6.95, 3.83], [8.18, 4.41, 11.01], [2.42, 2.35, 8.31], [4.15, 7.88, 6.6], [6.92, 1.33, 8.88], [3.44, 5.02, 7.62], [8.51, 3.43, 8.73], [5.16, 4.63, 9.74], [7.44, 2.67, 3.46], [0.59, 3.7, 3.67], [3.62, 2.4, 10.61], [0.01, 1.39, 5.1], [6.28, 5.59, 1.35], [3.53, 7.34, 10.27], [9.51, 9.56, 3.49], [7.63, 9.75, 9.32], [4.56, 9.67, 9.06], [1.46, 10.55, 3.55], [2.61, 2.82, 1.91], [3.02, 8.76, 1.64], [9.93, 6.01, 6.32], [1.21, 0.76, 1.34], [9.42, 3.55, 5.22]], "Ta": [[5.41, 8.72, 7.65], [10.97, 4.84, 5.26], [0.37, 8.93, 9.97], [8.06, 0.94, 2.48], [9.16, 6.2, 10.4], [9.27, 1.75, 5.69], [0.7, 9.18, 6.63], [3.76, 3.65, 8.88], [8.15, 6.61, 6.68], [8.76, 0.03, 8.64], [10.89, 4.7, 2.13], [2.49, 8.61, 3.45], [7.3, 4.04, 1.91], [5.07, 0.09, 4.27], [0.05, 10.44, 2.23], [7.73, 2.57, 10.3], [3.87, 9.42, 10.9], [9.66, 7.64, 2.98], [8.22, 9.57, 5.14], [10.38, 3.52, 8.55], [6.12, 1.3, 7.1], [2.3, 6.08, 0.1]], "Zr": [[1.63, 2.29, 0.08], [4.49, 1.94, 1.45], [1.78, 1.75, 3.49], [4.84, 5.53, 2.9]]}}, "density": {"method": "The volume that VASP's r²SCAN+rVV10 gave after the learned potential's quench.", "known_error": "It was 4% from the measured density (root mean square) in 45 oxide glasses and dense films.", "g_per_cm3": 7.94}, "thermal_conductivity": {"method": "Calculated by the harmonic theory of Allen and Feldman, in r²SCAN+rVV10 without spin, by our plane-wave PAW DFT code. That relaxed the cell's atoms again at its volume, to 0.003 eV/Å, and found its force constants by perturbation theory, at 500 eV and Γ. They were interpolated to 4×4×4 wavevectors, with the long-ranged forces of the Born charges. A mode's diffusivity sums its couplings to the others by the heat flux, and we gave that sum's delta function a Gaussian's standard deviation of 1.1 meV, which is four spacings of the lower half of the modes. The modes have Bose–Einstein statistics, and the structure is frozen at every temperature. Anharmonicity, the long free paths of sound waves, any electrons' heat and a film's interfaces are left out.", "known_error": "It usually reads low, and it failed its check on films. For about 55 bulk oxide glasses at room temperature, it gave a median 0.8 of the measured value, and 0.65 to 1.1 for eight in ten. About a quarter of those were measured as diffusivities, which we multiplied by our own heat capacities. For 19 oxide and nitride films the median was 0.8 too, but that range was 0.5 to 1.6, and it predicted the changes between one laboratory's films no better than assuming none. In–Zn and In–Ga–Zn oxides read 0.45 to 0.75, and no oxide of Hf or Zr could be checked. Other temperatures are nearly unchecked, and the cold values can be much lower still, as Si₃N₄'s was at 100 K.", "at_300_k_w_per_m_k": 0.786, "along_x_y_and_z_at_300_k_w_per_m_k": [0.792, 0.752, 0.812], "by_temperature_w_per_m_k": {"100 K": 0.398, "150 K": 0.544, "200 K": 0.65, "250 K": 0.728, "300 K": 0.786, "400 K": 0.861, "500 K": 0.904, "600 K": 0.931}}, "dielectric_response": {"method": "Perturbation theory in r²SCAN+rVV10 by our DFT code, on a shifted 2×2×2 mesh, with the ions' part from the harmonic modes at Γ. One soft mode can dominate that part in a cell.", "known_error": "These weren't themselves checked against measurements. In 356 oxide cells both constants were a median 2% above those of a method in VASP, whose static constant erred by about 25% against measured oxides. That one was 1.6 to 1.8 times too high for five of nine films with much La or Zr, and only 0.4 to 0.6 of the four highest measured constants, those of Nb₂O₅, SrTa₂O₆, LaLuO₃ and a bismuth borate.", "electronic_dielectric_constant": 4.59, "static_dielectric_constant": 22.9, "mean_born_charges_e": {"Hf": 5.47, "O": -2.55, "Ta": 6.22, "Zr": 5.42}}, "run_times": ["r²SCAN+rVV10 relaxation, perturbation theory with a field and Allen–Feldman sums in our DFT code (104 atoms): 777 s on 16 vCPUs (AMD EPYC)."]}